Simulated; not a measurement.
{"formula": "RuBrF3", "space_group": "Cmmm", "property": "altermagnetism and spin splitting", "method": {"name": "r²SCAN+rVV10", "program": "dft", "known_error": "Its classing of a given order agreed with a second analysis for all 137 antiferromagnets in our tests, so it is as sure as the calculated order and structure."}, "notes": ["The remaining notes are on the crystal's structure and ground state.", "Without a U, the gap in r²SCAN+rVV10 of a compound with moments on an open d shell can be several times too narrow.", "r²SCAN+rVV10 can choose the wrong magnetic order, or give one to a crystal that really has none."], "caution": "The crystal's structure or ground state is in some doubt; see the notes after the results.", "structure": {"cell": {"a": 6.771, "b": 7.187, "c": 6.791}, "sites": [["Ru", "4k", 0, 0, 0.2686], ["Br", "4g", 0.2406, 0, 0], ["F", "4h", 0.1898, 0, 0.5], ["F", "8n", 0, 0.2581, 0.279]], "relaxed_in": "r²SCAN+rVV10", "starting_structure": "a calculated one from the Alexandria database"}, "values": {"is_altermagnet": false, "largest_spin_moment_within_a_sphere_μB": 1.08}, "ground_state": {"method": "r²SCAN+rVV10", "program": "dft", "energy_above_hull_meV_per_atom": 21, "magnetic_order": "antiferromagnetic"}, "notes_on_the_results": {"notes": ["In the calculated order, spins are opposed in all of the Ru–Ru pairs at 3.14 Å and in all at 3.65 Å. The real crystal's pattern can be another.", "It isn't an altermagnet, since an inversion takes one spin's atoms to the other's, which makes the two spins' bands the same at every k-point. None of the orders that were searched is one.", "The remaining notes are on the crystal's structure and ground state.", "The crystal's relaxation began in space group C2/m with 10 atoms in the primitive cell, and ended within 0.03 Å of the higher symmetry of space group Cmmm.", "The ground state leaves out spin–orbit coupling, which is strong on Ru, and can change or remove the moments, and with them the order and any gap."]}}